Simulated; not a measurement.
{"film": "amorphous InGaZnO₄ of low density (5.24 g/cm³)", "defect": "one added H", "method": "Plane-wave PAW DFT in VASP 6.6.1, with the potentials In_d, Ga_d_GW, Zn, O and H, at 450 eV, in a periodic amorphous cell of about 72 metal atoms, made self-consistent at the one k-point (¼, ¼, ¼). Each run begins with a rough one in PBEsol, which in a charged cell gives a BRMIX warning, as it starts from neutral atoms. Every run is a single point at a structure that r²SCAN relaxed in our DFT code, in a cell that a learned potential had quenched. A defect's structure is a minimum from a search about one site. It needn't be the lowest there, nor its charge the stable one. The cell has one defect for about 100 O, and a uniform background cancels any charge. Its O are matched to the perfect film's by the least movement, which also names any vacant site, and a distance from the defect is from the nearest of that site and its H. r²SCAN and LAK are meta-GGAs, and HSE06 is a screened hybrid. A quadrupole coupling, as NMR sees it, is C_Q = eQV_zz/h, where V_zz is the largest principal value in size of the electric field gradient at the nucleus, with the atoms at rest and no spin. η is that tensor's asymmetry, from 0 to 1, and near 1 the sign of C_Q means little. Q is 2.85783 for ²H, −25.58 for ¹⁷O, 772 for ¹¹⁵In, 107 for ⁷¹Ga and 122 for ⁶⁷Zn, in mb (Pyykkö, Mol. Phys. 116, 1328, 2018), the last good to 8%. The cores are frozen, so their polarisation is left out. The atoms described are any H, any hydroxyl's O, the nearest metal to any H on metal and, where electrons are trapped, the nearby metal or pair of metals whose spheres gain most s electrons in r²SCAN. Beside an H, those must also match the metals that hold the electrons in our DFT code. If that leaves no O or no metal, the most changed one is added, which is that within 4 Å whose 1s level the defect moves most, up or down. In, Ga and Zn count as bonded to O within 2.65, 2.35 and 2.5 Å, and to H within 2.45, 2.2 and 2.25, and H to O within 1.3.", "film's_making": "The film is modelled by 8 cubic, periodic and stoichiometric cells of 168 atoms, with no surface and no hydrogen of their own. A learned potential cooled each from a melt, at 10 K/ps from 1,900 to 700 K, in a swollen box that it then released, which left it less dense, with wider voids. r²SCAN relaxed the cells to zero pressure, though a cube keeps a shear stress of about 1 GPa, and aged them: it put a vacancy (neutral, and +2) or a proton at each O, or a hydride beside each metal atom, relaxed, undid that and relaxed again, and kept any form that was over 0.04 eV lower with no O–O or metal–metal bond. A wider search can still find lower ones. A sputtered or ALD film isn't made so, and its structure may differ.", "known_errors": "Against PySCF's r²SCAN with all electrons in 11 small molecules, the gradients at In, Ga and Zn were on average 10 to 12% too small with the usual potentials, and 2 to 4% with semicore ones, which free the next s and p shells. With either they were about 4% too small at O, and 3% too large at H. In four cells of amorphous InGaZnO₄, semicore potentials raised In's by 10%, Ga's by 9% and Zn's by 4%. No value here is corrected for that. In five defects' cells with the usual potentials, a cutoff of 600 eV or four k-points moved an element's in r²SCAN by under 1% on average. No larger cell was tried, and no second code has repeated a film.", "lab_check": "Against seven measured couplings of Zn, Ga and O in crystalline oxides and hydroxides, r²SCAN's median miss was 20%, which misses our bar of 15%, LAK's 20% and HSE06's 18%. r²SCAN's were 20 to 26% too small at three Ga, 43% at the one Zn, and up to 17% too large at three O. With semicore potentials, which we tried afterwards, its median miss was 18%. We found none at In or H, or in a film.", "series": "Quadrupole couplings: added H atoms in amorphous InGaZnO₄ of low density (5.24 g/cm³)", "cell": {"name": "cell 7, site 77", "atoms_with_no_defect": "In24 Ga24 Zn24 O96", "side_Å": 13.43, "film's_density_g/cm³": 5.24}, "charge": "−1", "hydrogen_is": "a hydroxyl", "atoms_within_4_Å_of_the_defect_or_described_below,_by_their_numbers_in_this_cell,_xyz_in_Å": "H 168: 0.00 0.00 0.00; O 119: -0.08 0.96 -0.07; O 77: 1.72 -0.54 -1.54; Zn 60: 0.52 1.77 1.63; O 109: -2.16 -1.33 0.43; In 17: -2.07 1.74 0.14; In 6: 1.55 1.54 -1.61; O 95: 0.83 0.16 2.59; Zn 57: 0.55 -1.87 -2.41; O 148: -2.56 0.92 -1.66; In 2: -2.62 -1.16 -1.64; O 158: -1.06 -2.68 -1.65; Zn 65: -1.22 -3.06 0.69; Ga 28: -0.35 -1.04 3.23; O 155: -1.24 2.49 1.98; O 127: 0.03 1.69 -3.05; O 114: -0.29 -2.72 2.47; Ga 46: -3.28 -0.74 1.74; Ga 36: 3.10 -1.73 -1.45; O 73: -2.14 -0.47 3.19; O 131: 2.18 2.67 1.94; In 9: 2.71 3.55 -0.14", "about_this_form": ["In r²SCAN this form's highest filled level lies over the conduction edge or within 0.3 eV of it, so in a larger cell the band may take its electrons.", "The perfect film here is a lower form of the cell, to which the search for this defect led.", "Its H is bonded as at charge +1, and metals nearby trap the two further electrons. Except in Ga-rich films with no In, such forms nearly always lie over their site's form at +1 in HSE06, even with the Fermi level at the conduction edge.", "The film doesn't go back once this defect is undone, so its changes include a lasting rearrangement."], "nuclei": [{"nucleus": "²H of atom 168", "is": "a hydroxyl's H", "neighbours_(and_how_many_O_each_metal_has)": "nearest O at 0.967 and 2.37 Å; its O has Zn at 1.98 Å (4 O), In at 2.15 Å (5 O), In at 2.31 Å (4 O)", "C_Q_MHz": {"r²SCAN": 0.296, "LAK": 0.297, "HSE06": 0.298}, "η": {"r²SCAN": 0.0, "LAK": 0.0, "HSE06": 0.01}}, {"nucleus": "¹⁷O of atom 119", "is": "a hydroxyl's O", "neighbours_(and_how_many_O_each_metal_has)": "Zn at 1.98 Å (4 O), In at 2.15 Å (5 O), In at 2.31 Å (4 O); H at 0.967 Å", "from_the_defect_Å": 0.97, "in_the_perfect_film": "Zn at 1.91 Å (4 O), In at 2.06 Å (5 O), In at 2.29 Å (6 O), In at 2.55 Å (5 O)", "moved_from_there_Å": 1.64, "in_the_perfect_film_in_r²SCAN": {"C_Q_MHz": 2.85, "η": 0.25}, "C_Q_MHz": {"r²SCAN": -6.69, "LAK": -6.99, "HSE06": -6.7}, "η": {"r²SCAN": 0.29, "LAK": 0.25, "HSE06": 0.3}}, {"nucleus": "¹¹⁵In of atom 9", "is": "a metal with a share of the trapped electrons", "neighbours": "O at 2.08, 2.20, 2.25 and 2.32 Å; nearest metal In at 2.74 Å", "from_the_defect_Å": 4.47, "in_the_perfect_film": "O at 2.10, 2.11, 2.16, 2.24, 2.29 and 2.56 Å; nearest metal Zn at 3.06 Å", "moved_from_there_Å": 0.08, "s_electrons_gained_in_r²SCAN": 0.14, "in_the_perfect_film_in_r²SCAN": {"C_Q_MHz": 277, "η": 0.28}, "C_Q_MHz": {"r²SCAN": -359, "LAK": -364, "HSE06": -386}, "η": {"r²SCAN": 0.64, "LAK": 0.61, "HSE06": 0.61}}, {"nucleus": "¹¹⁵In of atom 6", "is": "a metal with a share of the trapped electrons", "neighbours": "O at 2.09, 2.10, 2.30 and 2.31 Å; nearest metal In at 2.74 Å", "from_the_defect_Å": 2.71, "in_the_perfect_film": "O at 2.04, 2.06, 2.10, 2.25 and 2.37 Å; nearest metal Zn at 2.72 Å", "moved_from_there_Å": 1.08, "s_electrons_gained_in_r²SCAN": 0.13, "in_the_perfect_film_in_r²SCAN": {"C_Q_MHz": 260, "η": 0.74}, "C_Q_MHz": {"r²SCAN": -300, "LAK": -313, "HSE06": -330}, "η": {"r²SCAN": 0.64, "LAK": 0.61, "HSE06": 0.61}}], "other_atoms_within_4_Å": {"columns": "the atom (and its neighbours), its distance from the defect in Å, C_Q in MHz in the perfect film in r²SCAN, the same here in r²SCAN, LAK and HSE06, and η here in r²SCAN", "rows": ["O 77 (InGaZn) 2.37 -4.85 4.70 4.31 4.89 0.35", "Zn 60 (4 O) 2.47 -26.2 16.1 16.5 16.6 0.66", "O 109 (InGaZn) 2.57 5.10 4.05 3.73 4.24 0.39", "In 17 (5 O) 2.71 -246 -243 -240 -259 0.95", "O 95 (InGaZn) 2.72 -4.90 -5.20 -4.86 -5.42 0.56", "Zn 57 (4 O) 3.10 19.2 22.2 22.5 22.6 0.12", "O 148 (In3) 3.18 5.09 5.28 4.74 5.58 0.82", "In 2 (5 O) 3.30 -266 285 281 301 0.18", "O 158 (In2Zn2) 3.32 4.04 3.98 3.73 4.17 0.54", "Zn 65 (5 O) 3.36 -15.5 -15.3 -15.8 -15.8 0.29", "Ga 28 (4 O) 3.41 -15.6 -16.4 -16.3 -17.1 0.62", "O 155 (In2Zn2) 3.41 -2.25 1.53 1.37 1.68 0.74", "O 127 (In2Zn) 3.49 5.53 5.84 5.42 6.09 0.53", "O 114 (Ga2Zn) 3.68 5.38 5.35 4.84 5.58 0.72", "Ga 46 (4 O) 3.79 18.1 20.2 20.2 20.9 0.72", "Ga 36 (4 O) 3.84 15.4 15.4 15.4 16.1 0.58", "O 73 (InGa2) 3.87 4.93 4.88 4.54 5.06 0.72", "O 131 (In2GaZn) 3.96 2.16 -1.74 -1.69 -1.84 0.17"]}, "run_times": ["r²SCAN ground state, with core levels and field gradients, in VASP, 2 runs (168 to 169 atoms): 593 to 715 s each on 16 vCPUs (AMD EPYC, Intel Xeon).", "LAK ground state, with core levels and field gradients, in VASP (169 atoms): 701 s on 16 vCPUs (AMD EPYC).", "HSE06 ground state, with core levels and field gradients, in VASP (169 atoms): 2,276 s on 16 vCPUs (Intel Xeon)."]}